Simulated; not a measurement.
{"formula": "Sm2USe5", "space_group": "Pnma", "property": "magnetic ground state among collinear orders", "method": {"name": "r²SCAN+rVV10", "program": "our DFT code", "known_error": "On compounds of Ce, Yb and the actinides in our tests, it told rightly whether a magnet has a net moment or is an antiferromagnet in 29 of 41, and gave moments to 30 of 43 that have no magnetic order. Its competing phases and elements may have used any of our builds. Put on one zero, their energies agreed within 0.13 meV per atom in nine of ten, but about one magnetic run in fifty ended in another state."}, "notes": ["The moments are spins alone, and a site's is that within a sphere whose radius is about 0.4 of its atom's shortest bond.", "A label such as Se4 counts that element's sites, in the structure's order.", "The values with spin–orbit coupling rest on a further run, with no atom moved and the spins started along c. All the others leave it out. That run, and the one without it on the same k-points, are VASP's in r²SCAN, since our DFT code can't add it with our PAW files that hold 4f electrons in the core. VASP's hold them there too. A small change in an actinide's spin doesn't show that the coupling matters little.", "Sm is calculated as trivalent, with its 4f electrons held in the core, so their moment and levels are left out. Its PAW file is pslibrary's, regenerated with an added f projector that was set by agreement with VASP.", "Sm's empty 4f level may really lie below the conduction band, and narrow the gap.", "A partly filled 5f shell has several states in r²SCAN, and a calculation can end in one that is up to 0.1 eV per atom above the lowest, with another gap and another ranking of the magnetic orders.", "The moments on uranium are the spins alone, without the orbital moment, which opposes the spin and is usually as large or larger. The real moments on uranium, and their order, may be quite different, or they may vanish.", "r²SCAN puts the filled 5f levels of uranium too high and the empty ones too low, so the real gap may be much wider than r²SCAN's."], "caution": "Some of these results are doubtful; see the notes after them.", "values": {"magnetic_order_without_4f_moments": "antiferromagnetic", "kind_of_order_is_decided_in_this_method": false, "net_moment_without_4f_moments_μB_per_formula_unit": 0.0, "site_moments_without_4f_moments_μB": {"U": [1.94, -1.94], "Se4": [0.04, -0.04]}, "with_spin_orbit": {"sizes_of_spin_moments_without_4f_moments_μB": {"U": 1.86}, "net_spin_moment_without_4f_moments_μB_per_formula_unit": 0.09}, "without_it_on_the_same_k_points": {"sizes_of_spin_moments_without_4f_moments_μB": {"U": 1.94}, "net_spin_moment_without_4f_moments_μB_per_formula_unit": 0.0}, "list_of_orders": [{"order": "the ground state's order (spins opposed in none of the U–U pairs at 4.36 Å and all at 6.70 Å)", "energy_meV_per_magnetic_atom": -0.7}, {"order": "spins opposed in none of the U–U pairs at 4.36 Å and half at 6.70 Å", "energy_meV_per_magnetic_atom": -0.5}, {"order": "parallel spins", "energy_meV_per_magnetic_atom": 0}, {"order": "spins opposed in half of the U–U pairs at 4.36 Å and none at 6.70 Å", "energy_meV_per_magnetic_atom": 5.1}, {"order": "spins opposed in all of the U–U pairs at 4.36 Å and none at 6.70 Å", "energy_meV_per_magnetic_atom": 8.3}]}, "structure": {"cell": {"a": 12.286, "b": 8.355, "c": 7.798}, "sites": [["Sm", "8d", 0.1788, 0.0019, 0.0188], ["U", "4c", 0.4893, 0.25, 0.0783], ["Se", "4c", 0.2165, 0.25, 0.2991], ["Se", "4c", 0.3166, 0.25, 0.8258], ["Se", "4c", 0.5, 0.25, 0.4613], ["Se", "8d", 0.0981, 0.0455, 0.6631]], "relaxed_in": "r²SCAN+rVV10", "starting_structure": "a calculated one from the Materials Project"}, "ground_state": {"method": "r²SCAN+rVV10", "program": "our DFT code", "energy_above_hull_meV_per_atom": 0}, "notes_on_the_results": {"notes": ["By their coarse meshes of k-points, the list's energies can be several meV off.", "The magnetic order is undecided, since the lowest states are too close to rank with confidence. One of them has a net moment of 2.0 μB per formula unit, and the values are for another. Spins are parallel out to 4.36 Å, and opposed in all of the U–U pairs at 6.70 Å and in none at 7.80 Å. The spins form alternating (100) layers, 6.1 Å apart.", "This is the lowest state found from ten collinear starts. The list's distances and energies, per U, are from rougher runs with fewer k-points, on the structure relaxed from parallel spins. With the full k-points, and relaxed only where that promised a gain, this state lies 0.8 meV per U below parallel spins. Relaxing this order promised next to no gain, so its structure is the one to which the parallel start relaxed. The gap depends on the order: in r²SCAN+rVV10 and on the same k-points, another state, with a net moment of 2.0 μB per formula unit, has a gap that is 0.09 eV narrower. The list leaves out further states, from +5.1 up.", "A further run in VASP shows that spin–orbit coupling may open, close or invert a gap in the ground state."]}}